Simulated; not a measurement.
{"formula": "Se2F", "space_group": "P1", "property": "relaxed structure and formation energy", "method": {"name": "r²SCAN+rVV10", "program": "dft", "known_error": "On crystals of molecules or chains in our tests, it missed measured formation enthalpies by 0.07 eV per atom and volumes by 3% on average; but in 131 F-rich crystals, r²SCAN+rVV10, mostly without a U, made every volume smaller than the measured one, by 6% on average. Its competing phases and elements may have used one too. Put on one zero, their energies agreed within 0.13 meV per atom in nine of ten, but about one magnetic run in fifty ended in another state."}, "notes": ["The hull is built from a list of measured and predicted phases of these elements, in the same method. Most of those were relaxed by a learned potential and then loosely by DFT, which in a few left the potential's cell as it was.", "A label such as Se1 counts that element's sites, in the structure's order.", "The formation energy is relative to trigonal Se and F₂ molecules.", "Our list of phases has no other structure of this formula, so none was compared.", "The gap in r²SCAN+rVV10 is typically 20 to 30% too narrow, by our tests."], "caution": "Some of these results are doubtful; see the notes after them.", "structure": {"cell": {"a": 4.724, "b": 5.588, "c": 6.202, "alpha": 113.95, "beta": 93.83, "gamma": 113.12}, "sites": [["Se", "1a", 0, 0, 0], ["Se", "1a", 0.1832, 0.7511, 0.6529], ["Se", "1a", 0.4754, 0.425, 0.17], ["Se", "1a", 0.7192, 0.2898, 0.4247], ["F", "1a", 0.2853, 0.5592, 0.8175], ["F", "1a", 1.0333, 0.8986, 0.4697]], "relaxed_in": "r²SCAN+rVV10", "before_relaxation": {"source": "a calculated one from the Alexandria database", "space_group": "P1", "cell": {"a": 5.039, "b": 6.25, "c": 6.264, "alpha": 116.67, "beta": 99.76, "gamma": 106.26}, "sites": [["Se", "1a", 0, 0, 0], ["Se", "1a", 0.1392, 0.7249, 0.6314], ["Se", "1a", 0.4235, 0.3565, 0.1266], ["Se", "1a", 0.7534, 0.2891, 0.3977], ["F", "1a", 0.3189, 0.5982, 0.8226], ["F", "1a", 0.9293, 0.8122, 0.4184]]}}, "values": {"formation_energy_eV_per_atom": -0.668, "energy_above_hull_meV_per_atom": 96, "cohesive_energy_eV_per_atom": 2.76, "band_gap_eV": 1.25, "gap_is_direct": false, "least_direct_gap_eV": 1.29, "density_g_per_cm3": 4.43, "volume_Å3_per_atom": 22.09, "magnetic_order": "none", "dimensions_of_bonding": 1, "is_polar": true, "nearest_neighbours_Å": {"Se–F": 1.89, "Se–Se": 2.29}, "neighbours": {"Se1": "2 Se at 2.29 and 2.47 Å (93° apart)", "Se2": "2 F at 1.89 and 1.91 Å (173° apart) and 2 Se at 2.38 and 2.47 Å", "Se3": "2 Se at 2.29 and 2.41 Å (96° apart)", "Se4": "2 Se at 2.38 and 2.41 Å (97° apart)", "F1": "1 Se at 1.91 Å", "F2": "1 Se at 1.89 Å"}, "lowest_mixture_of_other_formulas": [{"formula": "Se", "share_of_atoms": 0.583}, {"formula": "SeF4", "space_group": "P2_12_12_1", "share_of_atoms": 0.417, "formation_energy_eV_per_atom": -1.834, "structure_is_from": "the Materials Project"}], "energy_above_that_mixture_meV_per_atom": 96}, "notes_on_the_results": {"notes": ["DFT reaches this structure both by itself and after a learned potential has taken the relaxation's first steps. No distortion of lower symmetry was looked for, except any that an order of spins or orbitals brings, so the crystal may be unstable against one.", "The crystal's relaxation moved far from the starting structure.", "The strongest bonds, judged by their lengths, form chains, and the shortest contact between those is Se–F at 2.78 Å.", "No moments survive from a start with parallel spins.", "The band gap is indirect, from the zone-boundary point k = (0, 0.5, −0.5) to a point near k = (0.25, 0.31, −0.38). The least direct gap lies at the zone-boundary point k = (0, 0.5, −0.5). Here k is in the reciprocal axes of the conventional cell."]}, "run_times": {"relaxation_and_ground_state": ["The learned potential PET-MAD, first guess at the structure, which DFT may not use (6 atoms): 20 s on 4 vCPUs (AMD EPYC).", "r²SCAN+rVV10 single point, 2 runs (6 atoms, 72 k-points, spin-polarised): 18 to 19 s each on 4 vCPUs (AMD EPYC).", "r²SCAN+rVV10 relaxation, 2 runs (6 atoms): 23 s (72 k-points, 14 steps) and 26 s (294 k-points, 7 steps) on 16 vCPUs (AMD EPYC).", "r²SCAN+rVV10 relaxation, 2 runs (6 atoms): 20 s (60 k-points, 8 steps) and 23 s (45 k-points, 11 steps) on 4 vCPUs (AMD EPYC).", "r²SCAN+rVV10 single point with band energies (6 atoms, 80 k-points, bands at 279 k-points): 12 s on 16 vCPUs (AMD EPYC).", "r²SCAN+rVV10 single point with band energies, 3 runs (6 atoms, 80 k-points): from 14 s (bands at 15 k-points) to 15 s (bands at 61 k-points) on 4 vCPUs (AMD EPYC), summing to 43 s.", "Together these used 26 vCPU-minutes."]}}